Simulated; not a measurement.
{"formula": "Zn8Se7S", "space_group": "F-43m", "property": "self-trapping of a carrier as a small polaron", "of": {"carrier": "electron"}, "method": {"name": "r²SCAN supercell at one k-point, searched from several distortions in PBEsol, with the carrier's self-interaction avoided by taking its energy from an orbital of the distorted, neutral cell and its forces from a run with a twentieth of it", "program": "VASP 6.6.1, with our DFT code for the permittivities", "known_error": "In 34 cases in oxides and halides, of which only three were free holes, it agreed with measurement on whether a carrier traps itself."}, "notes": ["A starting distortion around a single atom was calculated for Zn, and for no other element.", "Only a few of the crystal's bonds and sites were distorted, so a trap elsewhere isn't ruled out.", "The remaining notes are on the crystal's structure and ground state.", "The gap in r²SCAN is typically 20 to 30% too narrow, by our tests."], "values": {"trapping_energy_eV": 0.0}, "structure": {"cell": {"a": 11.264}, "sites": [["Zn", "16e", 0.1252, 0.1252, 0.1252], ["Zn", "16e", 0.6216, 0.6216, 0.6216], ["Se", "4a", 0, 0, 0], ["Se", "24g", 0.5006, 0.25, 0.25], ["S", "4b", 0.5, 0.5, 0.5]], "relaxed_in": "r²SCAN", "starting_structure": "an ordered model of a disordered alloy, made by putting other elements into a structure from the Materials Project or the Crystallography Open Database and relaxing it with the learned potential PET-OMat"}, "ground_state": {"method": "r²SCAN", "program": "our DFT code", "energy_above_hull_meV_per_atom": 5, "magnetic_order": "none"}, "notes_on_the_results": {"notes": ["The supercell has 64 atoms, and its images lie 11.3 Å apart. In that cell, at one mean-value k-point, away from Γ, VASP relaxed three starting distortions with PBEsol, in which none bound the electron, and then the likeliest of them with r²SCAN. In r²SCAN, at that k-point, the undistorted cell's lowest empty orbital is 48% on Zn, 41% on Se and 11% on S, counting only what lies within spheres about the atoms, which would miss much of it if it is s-like.", "No self-trapped electron was found. From the likeliest starting structure it spread too far to count as localised in both functionals, even when the forces that it exerts on the atoms were artificially increased. So the trapping energy is given as 0. A large polaron, wider than the cell, isn't ruled out."]}, "run_times": {"this_property": ["Our DFT code, r²SCAN single point (16 atoms, 3×3×3 k-mesh): 11 s on 4 vCPUs (AMD EPYC).", "Our DFT code, r²SCAN DFPT Γ-point phonons, permittivity and Born charges with their ground state (16 atoms, 4×4×4 k-mesh, further k-points of its own for the field's response): 63 s on 16 vCPUs (AMD EPYC)."]}}